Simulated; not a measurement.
{"material": "amorphous Si₉₄P₆ oxide", "family": "silicate glasses and oxynitrides", "design": {"base": "Si", "second": "P", "second_percent": 6, "third": null, "third_percent": 0, "fourth": null, "fourth_percent": 0, "nitrogen": 0}, "nominal_atomic_percent": {"O": 67.0, "P": 1.98, "Si": 31.02}, "method": "One cell of this glass, which learned potentials quenched from the melt and DFT then relaxed. One cell's values scatter about the glass's. Springs kept the hot anions from pairing. So fast a quench leaves more disorder than a real glass has, and the composition may really crystallise or unmix. VASP then calculated the cells in r²SCAN+rVV10 at one k-point, without spin. A cell counts as relaxed if no force is over 0.15 eV/Å. A learned potential proposes how the ions follow a strain or a field, and directions in which it slides are pinned. That can leave one cell's modulus a fifth too high. The moduli are Voigt's averages, an upper bound. Neighbours are counted within 1.32 times the cation's usual distance to its three nearest anions, and their means are over the cations. The mean bond length averages each kind of bond's median. The formation energy is from the elements' crystals and molecules, whose runs had their own cutoff and k-meshes, with no correction. The electrons' responses are plain r²SCAN's. The spectrum is of independent electrons on a finer mesh, with the empty bands raised by HSE06's shift. Tauc's line is fitted where α is 30,000 to 200,000 per cm, and no gap is given where it ends well below the cells' lowest transitions. The index is at 633 nm, from ε∞ in a finite field, with that spectrum's dispersion.", "check_against_measurements": {"summary": "Against measurements on dense films and bulk glasses of oxides and oxynitrides, this method's mean error, and its root-mean-square error in a change, were: density 1% low and 5% (45 cases); Young's modulus 18% low and 21% (29 cases); index 1% high and 3% (34 cases); dielectric constant κ 3% low and 37% (76 cases); Tauc gap 13% low and 23% (31 cases, and 1 with no value). Over amorphous materials of all sorts, they were 1% high and 2% for 50 bond lengths, and 1% high and 13% for 53 coordination numbers. No formation energy or thermal conductivity was compared.", "properties": {"density": {"bar": "met", "least_change_taken_as_resolved": "12%"}, "Young's modulus": {"bar": "missed, with an error in a change of 21% (23% among films), against a bar of 11% and 64% for predicting no change", "least_change_taken_as_resolved": "26%"}, "refractive index": {"bar": "missed, with an error in a change of 4.1% among films, against a bar of 3.5% and 19% for predicting no change", "least_change_taken_as_resolved": "7%"}, "dielectric constant κ": {"bar": "missed, with an error in a change of 37% (45% among films), against a bar of 15% and 90% for predicting no change", "least_change_taken_as_resolved": "45%"}, "Tauc gap": {"bar": "missed, with an error in a change of 23%, against a bar of 9% and 39% for predicting no change", "least_change_taken_as_resolved": "26%"}, "mean bond length": {"bar": "missed, with an error in a change of 2.7% among films, against a bar of 2% and 22% for predicting no change", "least_change_taken_as_resolved": "4%"}, "mean coordination number": {"bar": "missed, with an error in a change of 13% (15% among films), against a bar of 10% and 69% for predicting no change", "least_change_taken_as_resolved": "17%"}}}, "atoms_in_the_cell": {"O": 67, "P": 2, "Si": 31}, "density_g_per_cm3": 2.122, "youngs_modulus_gpa": 50.089, "mean_coordination": 4.0, "mean_bond_length_angstrom": 1.618, "formation_energy_ev_per_atom": -2.903, "static_dielectric_constant": 3.548, "refractive_index": 1.44, "tauc_gap_ev": 8.169, "bulk_modulus_gpa": 28.665, "shear_modulus_gpa": 20.719, "electronic_dielectric_constant": 2.053, "hse06_gap_between_levels_at_gamma_ev": 6.715, "failures": [], "structure_from_the_learned_potential": {"cubic_cell_side_angstrom": 11.634, "positions_angstrom": {"O": [[6.578, 9.538, 9.426], [10.561, 11.015, 3.758], [10.321, 3.694, 9.61], [7.304, 7.391, 10.801], [6.935, 5.752, 1.198], [6.214, 1.882, 3.598], [6.447, 0.553, 9.536], [4.872, 0.095, 4.821], [5.559, 10.98, 7.43], [9.804, 0.432, 11.356], [8.235, 8.63, 4.825], [8.282, 4.968, 10.714], [5.774, 3.84, 8.262], [8.046, 2.488, 10.061], [11.327, 1.725, 4.917], [5.652, 9.345, 5.388], [1.439, 3.584, 5.379], [9.679, 3.139, 0.418], [2.764, 1.396, 6.067], [3.468, 3.813, 7.051], [4.748, 7.876, 10.176], [5.736, 11.35, 2.191], [8.192, 4.444, 7.09], [11.452, 2.895, 7.346], [3.374, 3.359, 9.646], [4.326, 10.744, 9.856], [10.605, 10.071, 1.329], [1.098, 4.558, 8.957], [7.326, 6.454, 3.717], [2.517, 5.022, 2.093], [10.341, 4.109, 5.36], [9.133, 6.415, 5.662], [10.579, 5.368, 7.609], [8.965, 0.323, 8.769], [2.05, 0.043, 10.748], [3.263, 10.583, 6.418], [9.873, 1.957, 2.798], [2.236, 6.939, 10.242], [7.434, 1.988, 7.521], [3.088, 9.784, 0.485], [2.703, 7.576, 1.788], [1.193, 9.595, 2.45], [5.887, 9.312, 0.356], [4.043, 5.911, 0.117], [0.476, 0.553, 2.443], [11.465, 11.504, 9.279], [0.103, 5.948, 1.52], [9.528, 9.892, 10.495], [4.133, 5.683, 8.981], [1.542, 4.227, 11.495], [2.13, 9.315, 9.674], [7.289, 11.078, 4.27], [0.246, 3.42, 1.976], [4.827, 6.43, 2.593], [2.175, 0.378, 8.185], [0.899, 8.462, 0.041], [9.341, 6.718, 0.737], [1.034, 2.172, 9.881], [6.244, 3.487, 5.693], [9.639, 4.671, 2.464], [6.593, 9.013, 2.853], [8.032, 10.514, 1.132], [3.96, 3.14, 4.535], [5.993, 4.287, 3.19], [9.885, 7.144, 3.244], [0.035, 7.848, 9.346], [0.869, 11.262, 6.107]], "P": [[1.202, 8.123, 10.153], [2.147, 0.056, 6.637]], "Si": [[7.732, 1.35, 8.974], [3.819, 6.573, 10.284], [6.306, 5.768, 2.677], [10.184, 6.143, 1.996], [11.271, 4.145, 8.402], [9.531, 5.074, 6.413], [9.087, 3.572, 10.623], [6.027, 0.312, 3.69], [1.965, 8.868, 1.232], [11.552, 3.081, 5.732], [9.437, 10.584, 0.365], [2.905, 3.003, 5.761], [6.908, 3.467, 7.147], [6.173, 8.511, 10.608], [6.954, 9.477, 4.38], [10.949, 0.981, 3.559], [4.194, 4.149, 8.465], [7.968, 6.213, 0.044], [2.975, 10.371, 10.616], [3.543, 6.214, 1.649], [4.852, 10.632, 6.021], [11.573, 10.623, 2.496], [8.662, 7.148, 4.324], [6.555, 10.059, 1.606], [1.225, 0.632, 9.497], [1.11, 4.65, 1.366], [5.709, 10.851, 9.034], [5.567, 3.2, 4.27], [1.804, 3.581, 10.047], [9.977, 11.356, 9.859], [10.244, 3.258, 1.915]]}}, "structure_relaxed_by_dft": {"cubic_cell_side_angstrom": 11.619, "positions_angstrom": {"O": [[6.56, 9.525, 9.395], [10.525, 10.993, 3.749], [10.326, 3.69, 9.598], [7.299, 7.392, 10.783], [6.932, 5.75, 1.187], [6.218, 1.888, 3.604], [6.436, 0.556, 9.53], [4.858, 0.096, 4.804], [5.542, 10.989, 7.413], [9.788, 0.433, 11.321], [8.235, 8.631, 4.815], [8.282, 4.966, 10.693], [5.768, 3.829, 8.255], [8.048, 2.486, 10.032], [11.305, 1.723, 4.913], [5.642, 9.334, 5.382], [1.439, 3.578, 5.358], [9.677, 3.136, 0.416], [2.762, 1.389, 6.065], [3.454, 3.791, 7.052], [4.733, 7.863, 10.166], [5.727, 11.342, 2.177], [8.198, 4.43, 7.11], [11.457, 2.899, 7.339], [3.38, 3.335, 9.649], [4.313, 10.732, 9.838], [10.604, 10.068, 1.308], [1.118, 4.555, 8.958], [7.329, 6.456, 3.704], [2.524, 5.002, 2.11], [10.327, 4.11, 5.357], [9.107, 6.407, 5.663], [10.587, 5.374, 7.6], [8.948, 0.315, 8.74], [2.037, 0.038, 10.737], [3.249, 10.568, 6.408], [9.839, 1.951, 2.799], [2.224, 6.928, 10.256], [7.41, 1.973, 7.496], [3.085, 9.771, 0.496], [2.688, 7.554, 1.784], [1.183, 9.578, 2.461], [5.875, 9.311, 0.342], [4.035, 5.888, 0.121], [0.468, 0.555, 2.446], [11.449, 11.472, 9.254], [0.11, 5.934, 1.52], [9.507, 9.868, 10.472], [4.109, 5.666, 8.974], [1.538, 4.202, 11.496], [2.13, 9.292, 9.67], [7.275, 11.071, 4.262], [0.242, 3.409, 2.0], [4.83, 6.442, 2.587], [2.173, 0.369, 8.172], [0.893, 8.462, 0.042], [9.334, 6.72, 0.739], [1.027, 2.164, 9.861], [6.248, 3.51, 5.682], [9.62, 4.67, 2.463], [6.585, 9.003, 2.846], [8.027, 10.496, 1.13], [3.962, 3.134, 4.53], [5.985, 4.293, 3.177], [9.891, 7.142, 3.247], [0.032, 7.84, 9.337], [0.859, 11.258, 6.097]], "P": [[1.196, 8.109, 10.147], [2.14, 0.055, 6.628]], "Si": [[7.72, 1.346, 8.952], [3.806, 6.559, 10.278], [6.306, 5.772, 2.666], [10.178, 6.139, 1.997], [11.277, 4.151, 8.396], [9.522, 5.075, 6.418], [9.086, 3.569, 10.605], [6.015, 0.32, 3.675], [1.959, 8.854, 1.24], [11.539, 3.08, 5.721], [9.424, 10.572, 0.354], [2.903, 2.995, 5.75], [6.904, 3.465, 7.139], [6.161, 8.503, 10.583], [6.948, 9.469, 4.376], [10.917, 0.976, 3.562], [4.187, 4.131, 8.46], [7.966, 6.212, 0.035], [2.97, 10.356, 10.61], [3.54, 6.198, 1.654], [4.838, 10.622, 6.006], [11.55, 10.608, 2.495], [8.662, 7.148, 4.322], [6.543, 10.048, 1.597], [1.217, 0.623, 9.479], [1.115, 4.631, 1.382], [5.695, 10.845, 9.016], [5.568, 3.209, 4.263], [1.809, 3.563, 10.048], [9.959, 11.326, 9.827], [10.224, 3.252, 1.918]]}}, "run_times": ["melt and quench on the learned potential PET-MAD-S 1.6 (with VASP's single points, to correct its pressure), 6 runs (100 atoms): 3,804 to 7,170 s each on 4 vCPUs (AMD EPYC, Intel Xeon).", "r²SCAN+rVV10 relaxation in VASP, 6 runs (100 atoms): 264 to 496 s each on 16 vCPUs (AMD EPYC, Intel Xeon).", "r²SCAN response to a field in VASP, 4 runs (100 atoms): 648 to 1,640 s each on 16 vCPUs (AMD EPYC, Intel Xeon).", "r²SCAN response to a field in VASP (again, by damped steps, as the Born charges had missed their sum rule), 3 runs (100 atoms): 1,008 to 2,924 s each on 16 vCPUs (AMD EPYC, Intel Xeon).", "r²SCAN+rVV10 force constants in VASP, 4 runs (100 atoms): 435 to 717 s each on 16 vCPUs (AMD EPYC, Intel Xeon).", "r²SCAN+rVV10 elastic constants in VASP, 6 runs (100 atoms): 817 to 1,440 s each on 16 vCPUs (AMD EPYC).", "HSE06 levels in VASP, 4 runs (100 atoms): 117 to 160 s each on 16 vCPUs (AMD EPYC).", "r²SCAN optical spectrum in VASP, 4 runs (100 atoms): 417 to 1,061 s each on 16 vCPUs (AMD EPYC, Intel Xeon)."]}